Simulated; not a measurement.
{"subject": "Segregation of S in place of Mo to the coincidence interface of tetragonal MoSi2(110) with two sheets of graphene", "series": ["Guests in place of Mo at the coincidence interface of tetragonal MoSi2(110) with two sheets of graphene, in which the guest changes", "S in place of Mo at the interfaces of MoSi2 (C11b), in which the other material or the faces that meet changes"], "method": "Plane-wave PAW r²SCAN+rVV10, at a cutoff of 450 eV, with no spin–orbit coupling, zero-point energy or entropy. The periodic cell has 124 sites and one guest for every 0.71 nm² of the interface, 9.0 Å from its images. Its size is fixed, and its second interface, whose atoms are held, is 14.6 Å away across the MoSi2. The learned potential PET-MAD proposed forms at the interface from 65 starts. r²SCAN+rVV10 relaxed 11 of those forms, mostly the likeliest to be lowest. The perfect crystal, in a cell of 81 sites, was searched likewise. Throughout, the perfect crystal included, the guest replaces one Mo atom. It may prefer another sort of site, which isn't compared here. A guest beside a vacancy wasn't tried, and a large one may lie lower there. Nor was it tried on the sites of the C or inside that, where it may lie lower. Relaxations ran to 0.015 eV/Å, looser than the program's default, on 6 k-points with a Gaussian smearing of 0.25 eV. Each energy is a single point on 36 k-points, at a smearing of 0.15 eV, with a search for lower electronic states, extrapolated to no smearing. In those the program solves a few k-points and interpolates to the rest, which isn't its default, and the search's trials take a coarser mesh. The other cells' meshes are about as dense. The other methods are such single points on r²SCAN+rVV10's lowest structures, scaled to their own volume of MoSi2: rev-vdW-DF2 (390 eV, lengths × 1.0065) and RPBE+D4 (390 eV, lengths × 0.9919). Neighbours are an element's atoms up to 1.25 times as far as its nearest. A segregation energy is a form's energy less that of the guest's lowest form in the perfect crystal, so a negative one means that the interface binds it. The perfect crystal's lowest form was also relaxed in r²SCAN in a cell of 432 sites. That changes its lowest energy by +0.00 eV in r²SCAN, +0.01 eV in RPBE and +0.00 eV in rev-vdW-DF2, and the segregation energies count from there. r²SCAN+rVV10 takes r²SCAN's change. RPBE+D4 takes RPBE's change. Whether the guest would dissolve or precipitate isn't tested.", "known_errors": "In our tests on 6 cases at interfaces, twice the area moved the lowest segregation energy by 0.04 eV on average (8% of the mean size, and at most 0.11 eV), and the change in the work of separation by 0.07 eV on average (8% of the mean size, and at most 0.18 eV). Harder searches on other potentials found a form over 0.05 eV lower, in the bulk or at the interface, in none of 20 random cases, and on the faces in 4 of 20. None of those tests had a compound wire or SiO2. In MoSi2 and WSi2 a defect's energy can converge slowly with the cell's size. So a weak binding's sign may differ at a lower coverage. ", "lab_check": "Too few measurements could be compared to pass or fail our segregation energies at interfaces. Against the only one, a loosely measured enthalpy at Al's interface with Al₂O₃, r²SCAN bound the guest too weakly, by 57% of the measured size.", "clean_interface": {"method": "r²SCAN+rVV10", "surface_cells_of_wire_and_partner": [4, 13], "angle_between_their_shortest_lattice_vectors_deg": 13.9, "wire_strain_percent": 0, "partner_principal_strains_percent": [2.1, 1.8], "wire_thickness_A": 14.6, "partner_thickness_A": 6.7, "wire_atoms_in_a_full_layer": 12, "wire_atoms_added_at_the_interface": 0, "wires_outer_layers": [{"atoms": 12, "spacing_from_the_partners_first_layer_A": 3.38}], "pairs_across_the_interface": {"Mo-C": {"shortest_A": 3.4}, "Si-C": {"shortest_A": 3.37}}, "work_of_separation_J_m2": 0.48, "work_of_parting_one_layer_within_the_wire_J_m2": 4.67, "found_by": "learned potentials' searches over translations and the number of the wire's formula units, with the lowest forms relaxed in r²SCAN+rVV10. The orientation and termination were chosen, and the interface was kept sharp."}, "in_the_perfect_crystal": [{"form": "in place of Mo", "r²SCAN+rVV10": {"site_without_the_guest": {"neighbours": "10 Si at a mean 2.60 Å and 4 Mo at a mean 3.20 Å", "Voronoi_volume_A3": 13.2}, "guest_off_that_site_A": 0.83, "guest_to_neighbours_A": {"Si": [2.08, 2.38, 2.38, 2.38, 2.39]}, "guest_Voronoi_volume_A3": 13.5, "largest_move_of_the_host_A": 0.3, "guest_Bader_charge_e": -1.59}}], "at_the_interface": [{"form": "off its site, 0.4 Å from the plane, with one Mo site left empty 2.6 Å away", "such_places_per_nm2": 1.42, "r²SCAN+rVV10": {"site_without_the_guest": {"neighbours": "8 Si at a mean 2.58 Å, 2 Mo at a mean 3.16 Å and 8 C at a mean 3.87 Å", "Voronoi_volume_A3": 15.9}, "guest_off_that_site_A": 2.65, "guest_to_neighbours_A": {"Si": [2.13, 2.14], "Mo": [2.52], "C": [2.66, 2.77, 2.78, 3.01, 3.03, 3.15]}, "guest_Voronoi_volume_A3": 18.2, "largest_move_of_the_host_A": 0.5, "guest_Bader_charge_e": -1.4, "segregation_energy_eV": -4.79}}, {"form": "in place of Mo, 0.8 Å from the plane", "such_places_per_nm2": 1.42, "r²SCAN+rVV10": {"site_without_the_guest": {"neighbours": "8 Si at a mean 2.58 Å, 2 Mo at a mean 3.16 Å and 8 C at a mean 3.90 Å", "Voronoi_volume_A3": 15.8}, "guest_off_that_site_A": 1.32, "guest_to_neighbours_A": {"Si": [2.12, 2.19], "C": [2.92, 2.98, 3.07, 3.19, 3.27, 3.32, 3.61]}, "guest_Voronoi_volume_A3": 18.8, "largest_move_of_the_host_A": 0.29, "guest_Bader_charge_e": -1.36, "segregation_energy_eV": -4.57}}, {"form": "off its site, 0.5 Å from the plane, with one Mo site (the roomiest) left empty 2.7 Å away", "such_places_per_nm2": 1.42, "r²SCAN+rVV10": {"site_without_the_guest": {"neighbours": "8 Si at a mean 2.58 Å and 2 Mo at a mean 3.16 Å", "Voronoi_volume_A3": 15.9}, "guest_off_that_site_A": 2.73, "guest_to_neighbours_A": {"Si": [2.11, 2.12], "Mo": [2.45], "C": [2.81, 2.84, 2.87, 2.94, 2.97, 3.0]}, "guest_Voronoi_volume_A3": 17.9, "largest_move_of_the_host_A": 0.43, "guest_Bader_charge_e": -1.38, "segregation_energy_eV": -4.57}}, {"form": "in place of Mo, 0.8 Å from the plane", "such_places_per_nm2": 1.42, "r²SCAN+rVV10": {"site_without_the_guest": {"neighbours": "8 Si at a mean 2.59 Å, 2 Mo at a mean 3.16 Å and 8 C at a mean 3.87 Å", "Voronoi_volume_A3": 15.9}, "guest_off_that_site_A": 1.34, "guest_to_neighbours_A": {"Si": [2.12, 2.19]}, "guest_Voronoi_volume_A3": 18.6, "largest_move_of_the_host_A": 0.3, "guest_Bader_charge_e": -1.36, "segregation_energy_eV": -4.56}}], "lowest_form": {"segregation_energy_eV": {"r²SCAN+rVV10": -4.79, "rev-vdW-DF2": -4.35, "RPBE+D4": -4.07}, "agreement": "The methods agree on the sign. In r²SCAN+rVV10, rev-vdW-DF2 and RPBE+D4 the interface binds the guest. They span 0.72 eV, or 15% of the largest."}, "cohesion": {"method": "The cell is parted between its two materials by 13 Å of vacuum, with a dipole correction, and relaxed. The change in the work of separation is the guest's energy on the faces less that in its lowest form at the interface (Rice and Wang's measure), so a positive one strengthens it and a negative one embrittles it. This is ideal brittle parting, with no plasticity, and it matters only as far as the guest gathers there. r²SCAN+rVV10 relaxed 3 of the potential's forms on the faces. The two materials stay joined at the cell's second interface.", "lab_check": "This sort missed its lab check, of the sign of a guest's effect on adhesion. With the guest in the lowest form that counted on either face, r²SCAN (in some cases r²SCAN+rVV10) had the right sign in 12 of 13 cases where it lowers a measured adhesion, and in 6 of 11 where it raises one (3 of 11 before we found values on oxides' faces unsound, and stopped counting them). With the guest kept on the wire's face those were 9 of 13 and 9 of 11. Most of the measurements are loose, and a bare face can be far more reactive than a real one.", "with_the_guest_on_the_face_of_the_wire": {"form": "1.7 Å beyond the outermost plane of the face of MoSi2, with one Mo site left empty 3.1 Å away", "r²SCAN+rVV10": {"site_without_the_guest": {"neighbours": "8 Si at a mean 2.58 Å and 2 Mo at a mean 3.15 Å"}, "guest_off_that_site_A": 3.12, "guest_to_neighbours_A": {"Si": [2.2, 2.2], "Mo": [2.64]}, "largest_move_of_the_host_A": 0.14, "guest_Bader_charge_e": -1.29, "change_in_work_function_eV": 0.38, "segregation_energy_eV": -6.55}, "change_in_work_of_separation_eV_per_guest": {"r²SCAN+rVV10": -1.76, "rev-vdW-DF2": -1.57, "RPBE+D4": -1.89}, "at_this_coverage": {"r²SCAN+rVV10": {"J_m2": -0.4, "percent_of_the_clean_work": -83.3}}, "agreement": "The methods agree on the sign. In r²SCAN+rVV10, rev-vdW-DF2 and RPBE+D4 it lowers the work of this parting, which may not be the easiest. They span 0.32 eV, or 17% of the largest."}, "with_the_guest_on_the_face_of_the_other_material": "No form there counted, so there's no value, though that parting may be the easier one."}, "structure": {"about": "The lowest form at the interface, relaxed in r²SCAN+rVV10, in Å, from the guest outwards. The interface is normal to z.", "cell": [[9.019, 0.0, 0.0], [4.488, 7.823, 0.0], [0.143, -0.216, 21.327]], "atoms": "S 0.00 0.00 0.00; Si -1.02 -1.06 -1.54; Si 1.44 0.39 -1.53; Mo -1.03 1.82 -1.41; C -0.19 0.83 2.51; C -1.23 -0.17 2.47; C 1.21 0.43 2.47; C -0.87 -1.58 2.41; C 1.56 -0.98 2.41; C 0.52 -1.98 2.39; C -0.53 2.23 2.41; C -2.61 0.23 2.37; C 2.24 1.43 2.37; Si -3.31 0.51 -1.29; Mo 0.06 -0.07 -3.60; Si 1.23 3.14 -1.29; Si -1.14 -3.44 -1.27; Si 3.57 -0.71 -1.27; C -1.91 -2.58 2.33; C 2.94 -1.38 2.33; C -1.92 2.63 2.35; C 0.50 3.23 2.34; C -2.96 1.63 2.34; C 1.89 2.84 2.34; Mo -3.35 -2.07 -1.41; C 0.87 -3.38 2.33; Mo 3.50 1.89 -1.41; Si -2.19 1.23 -3.52; Si 0.05 2.53 -3.52; Si 0.10 -2.67 -3.46; Si 2.29 -1.40 -3.45; C -3.65 -0.78 2.31; C 3.63 1.03 2.32; Si -2.25 -1.38 -3.62; Si 2.35 1.28 -3.62; C -3.30 -2.18 2.30; C 3.98 -0.38 2.32; C 2.26 -3.79 2.32; C 2.93 3.84 2.32; C -0.12 0.72 5.48; C 0.23 -0.69 5.49; C 4.67 2.03 2.30; Mo -2.21 3.85 -3.57; Mo -4.46 -0.08 -3.57; Mo 2.32 3.84 -3.57; C -1.51 1.12 5.47; C -0.81 -1.69 5.48; C 0.91 1.72 5.46; C 1.62 -1.09 5.47; C -4.34 -3.19 2.29; Si -1.06 -0.72 -5.82; Si 1.18 0.58 -5.82; C 4.32 3.44 2.31; C -2.20 -1.29 5.46; C -2.55 0.11 5.47; C 2.30 1.32 5.46; C 2.65 -0.09 5.47; Mo -1.08 1.90 -5.79; Mo 1.19 -2.02 -5.80; Si -4.45 -2.69 -3.54; C -1.86 2.52 5.47; C -0.46 -3.09 5.48; C 1.97 -2.49 5.45; C 0.56 3.12 5.46; Si 4.58 2.54 -3.54; C 0.93 -3.49 5.46; C -0.83 3.52 5.46; Si -5.54 -3.50 -1.31; Si 5.82 3.08 -1.32; Si -3.34 0.59 -5.80; Si 1.18 3.21 -5.80; C -3.24 -2.29 5.45; Si -1.06 -3.32 -5.78; Si 3.44 -0.72 -5.78; C -5.73 -2.78 2.31; C -3.94 0.52 5.49; C 3.34 2.32 5.47; C 4.04 -0.49 5.49; Mo -3.33 -2.02 -5.81; Mo 3.44 1.90 -5.81; C -2.89 -3.70 5.48; C 2.99 3.72 5.49; C -4.62 -1.89 5.46; C 4.73 1.92 5.47; Mo 0.05 -0.05 -8.04; C -5.66 -2.90 5.45; Si -2.20 1.25 -8.03; Si 0.04 2.55 -8.03; Si -2.20 -1.36 -8.04; Si 0.07 -2.66 -8.03; Si 2.31 1.25 -8.04; Si 2.30 -1.37 -8.03; C 5.77 2.92 5.47; Si -5.59 -3.32 -5.79; Si 5.69 3.21 -5.79; Mo 0.19 -0.27 8.88; Si -2.04 1.05 8.83; Si 0.16 2.33 8.83; Mo -2.21 3.85 -8.04; Mo -4.46 -0.06 -8.04; Si -2.09 -1.58 8.82; Mo 2.30 3.86 -8.04; Si 2.47 1.06 8.82; Si 0.23 -2.85 8.83; Si 2.42 -1.58 8.84; Si -4.45 -2.66 -8.04; Si 4.55 2.55 -8.04; Mo -2.07 3.64 8.89; Mo -4.33 -0.26 8.88; Mo 2.44 3.66 8.88; Si -4.28 -2.85 8.84; Si 4.66 2.33 8.83; Si -1.06 -0.70 -10.30; Si 1.16 0.59 -10.30; Mo -1.08 1.90 -10.26; Mo 1.18 -2.01 -10.26; Si -3.35 0.59 -10.30; Si 1.19 3.22 -10.30; Si -1.08 -3.32 -10.30; Si 3.45 -0.69 -10.30; Mo -3.33 -2.01 -10.26; Mo 3.43 1.91 -10.26; Si -5.59 -3.32 -10.29; Si 5.69 3.22 -10.29"}, "run_times": ["r²SCAN+rVV10 stresses of the perfect crystal, for its lattice, in the DFT code (3 atoms): 45 s on 16 vCPUs (AMD EPYC).", "relaxations with the learned potential PET-MAD, which propose the guest's sites, 3 runs (81 to 124 atoms): 80 to 272 s each on 16 vCPUs (AMD EPYC, Intel Xeon).", "r²SCAN+rVV10 relaxation, 23 runs (81 to 124 atoms): 80 to 2,012 s each on 8 vCPUs (AMD EPYC, Intel Xeon).", "r²SCAN+rVV10 single point, with a search for lower electronic states, in the DFT code, 7 runs (81 to 124 atoms): 321 to 1,010 s each on 8 vCPUs (AMD EPYC, Intel Xeon).", "rev-vdW-DF2 stresses of the perfect crystal, for its lattice, in the DFT code (3 atoms): 36 s on 16 vCPUs (Intel Xeon).", "rev-vdW-DF2 single point, with a search for lower electronic states, in the DFT code, 8 runs (81 to 124 atoms): 110 to 760 s each on 8 vCPUs (AMD EPYC, Intel Xeon).", "RPBE+D4 stresses of the perfect crystal, for its lattice, in the DFT code (3 atoms): 41 s on 16 vCPUs (AMD EPYC).", "RPBE+D4 single point, with a search for lower electronic states, in the DFT code, 6 runs (81 to 124 atoms): 137 to 525 s each on 8 vCPUs (AMD EPYC, Intel Xeon).", "r²SCAN+rVV10 single point, with a search for lower electronic states, in the DFT code (124 atoms): 36 s on one H200.", "r²SCAN+rVV10 single point, with a search for lower electronic states, in the DFT code (124 atoms): 42 s on one H100.", "r²SCAN relaxation (81 atoms): 111 s on 8 vCPUs (AMD EPYC).", "r²SCAN single point, with a search for lower electronic states, in the DFT code, 2 runs (81 atoms): 222 to 231 s each on 8 vCPUs (AMD EPYC).", "PBEsol stresses of the perfect crystal, for its lattice, in the DFT code (3 atoms): 20 s on 16 vCPUs (AMD EPYC).", "PBEsol single point, with a search for lower electronic states, in the DFT code, 2 runs (81 atoms): 78 to 103 s each on 8 vCPUs (AMD EPYC).", "RPBE stresses of the perfect crystal, for its lattice, in the DFT code (3 atoms): 19 s on 16 vCPUs (AMD EPYC).", "RPBE single point, with a search for lower electronic states, in the DFT code, 2 runs (81 atoms): 99 to 106 s each on 8 vCPUs (AMD EPYC).", "r²SCAN relaxation (432 atoms): 18 s on one H100.", "r²SCAN single point, with a search for lower electronic states, in the DFT code, 2 runs (432 atoms): 69 to 95 s each on one H100.", "PBEsol single point, with a search for lower electronic states, in the DFT code, 2 runs (432 atoms): 24 to 35 s each on one H100.", "RPBE single point, with a search for lower electronic states, in the DFT code, 2 runs (432 atoms): 24 to 32 s each on one H100.", "rev-vdW-DF2 single point, with a search for lower electronic states, in the DFT code, 2 runs (432 atoms): 26 to 34 s each on one H100."]}